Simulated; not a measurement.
{"formula": "Hg3O2(SO4)", "space_group": "P3_121", "property": "relaxed structure and formation energy", "method": {"name": "r²SCAN+rVV10", "program": "dft", "known_error": "On layered crystals in our tests, it missed measured formation enthalpies by 0.08 eV per atom and volumes by 1.9% on average. Its competing phases and elements may have used any of our builds. Put on one zero, their energies agreed within 0.13 meV per atom in nine of ten, but about one magnetic run in fifty ended in another state."}, "notes": ["A learned potential took the relaxation's first steps, and DFT finished it. No distortion of lower symmetry was looked for, except any that an order of spins or orbitals brings, so the crystal may be unstable against one.", "The values with spin–orbit coupling rest on a further run, with no atom moved. All the others leave it out.", "The hull is built from a list of measured and predicted phases of these elements, in the same method. Most of those were relaxed by a learned potential and then loosely by DFT, which in a few left the potential's cell as it was.", "A label such as Hg1 counts that element's sites, in the structure's order."], "caution": "Some of these results are doubtful; see the notes after them.", "structure": {"cell": {"a": 7.06, "c": 10.008}, "sites": [["Hg", "3a", 0.2933, 0, "1/3"], ["Hg", "6c", 0.1916, 0.6843, 0.0173], ["S", "3a", 0.7711, 0, "1/3"], ["O", "6c", 0.0302, 0.1912, 0.9281], ["O", "6c", 0.1129, 0.7036, 0.7657], ["O", "6c", 0.1507, 0.6725, 0.285]], "relaxed_in": "r²SCAN+rVV10", "before_relaxation": {"source": "a calculated one from the Materials Project", "space_group": "P3_121", "cell": {"a": 7.11, "c": 10.133}, "sites": [["Hg", "3a", 0.2907, 0, "1/3"], ["Hg", "6c", 0.1944, 0.6889, 0.0164], ["S", "3a", 0.7678, 0, "1/3"], ["O", "6c", 0.0358, 0.1943, 0.9283], ["O", "6c", 0.1139, 0.702, 0.7634], ["O", "6c", 0.1471, 0.6719, 0.2853]]}}, "values": {"formation_energy_eV_per_atom": -0.931, "energy_above_hull_meV_per_atom": 0, "cohesive_energy_eV_per_atom": 3.17, "band_gap_eV": 1.02, "gap_is_direct": false, "least_direct_gap_eV": 1.23, "density_g_per_cm3": 8.42, "volume_Å3_per_atom": 14.4, "magnetic_order": "none", "formation_energy_with_spin_orbit_eV_per_atom": -0.922, "band_gap_with_spin_orbit_eV": 0.98, "least_direct_gap_with_spin_orbit_eV": 1.17, "dimensions_of_bonding": 2, "is_polar": false, "nearest_neighbours_Å": {"S–O": 1.48, "Hg–O": 2.07}, "neighbours": {"Hg1": "6 O (2 at 2.07, 2 at 2.75 and 2 at 2.77 Å, the nearest two 172° apart) [2 more O at 3.10 Å]", "Hg2": "6 O (2 at 2.12 and 4 at 2.50 to 2.69 Å, the nearest two 170° apart) [1 more O at 3.20 Å]", "S": "4 O (2 at 1.48 and 2 at 1.49 Å)", "O1": "1 S at 1.48 Å and 2 Hg at 2.50 and 2.75 Å", "O2": "1 S at 1.49 Å and 3 Hg (1 at 2.53, 1 at 2.60 and 1 at 2.77 Å)", "O3": "4 Hg (1 at 2.07, 2 at 2.12 and 1 at 2.69 Å)"}, "shortest_distances_of_other_pairs_Å": {"Hg–Hg": 3.51}, "lowest_mixture_of_other_formulas": [{"formula": "HgSO4", "space_group": "Pmn2_1", "share_of_atoms": 0.6, "formation_energy_eV_per_atom": -1.189, "structure_is_from": "the Materials Project"}, {"formula": "HgO", "space_group": "Pnma", "share_of_atoms": 0.4, "formation_energy_eV_per_atom": -0.448, "structure_is_from": "the Materials Project"}], "energy_above_that_mixture_meV_per_atom": -38}, "measured": ["Measured: density 8.36 g/cm³ (schuetteite, calculated from lattice constants, X-ray cell).", "Measured: density 8.18 g/cm³ (schuetteite, synthetic, specific gravity).", "Measured: formation enthalpy -932.4 kJ/mol (schuetteite, 298.15 K).", "Measured: formation enthalpy -932.4 kJ/mol, or -0.9664 eV/atom (schuetteite, 298.15 K).", "Measured on Hg3SO6 (P31): volume 14.37 Å³/atom (diffraction)."], "notes_on_the_results": {"notes": ["Through its 6 O, Hg1 shares edges with 4 Hg and 1 S, and corners with 4 Hg (Hg–O–Hg 104 to 114°) and 2 S. Through its 6 O, Hg2 shares edges with 5 Hg, and corners with 4 Hg (Hg–O–Hg 104 to 114°) and 3 S. Through its 4 O, S shares an edge with 1 Hg, and corners with 8 Hg.", "The strongest bonds, judged by their lengths, form layers, and the shortest contact between those is Hg–O at 2.60 Å.", "The formation energy is relative to solid Hg, orthorhombic S₈ and O₂ molecules.", "Another structure of this formula, a measured one (COD 1531061) in space group P3_1, lies 3 meV per atom below the crystal, which counts as a tie, and has nearly the same volume.", "No moments survive from a start with parallel spins.", "The band gap is indirect, from L to Γ. The least direct gap lies at Γ.", "At its size, the gap in r²SCAN+rVV10 is typically 20 to 40% too narrow, by our tests, and can be under half the real one."]}, "run_times": {"relaxation_and_ground_state": ["r²SCAN+rVV10 single point (30 atoms, 36 k-points, spin-polarised): 14 s on 16 vCPUs (AMD EPYC).", "r²SCAN+rVV10 single point (30 atoms, 18 k-points): 12 s on 4 vCPUs (AMD EPYC).", "r²SCAN+rVV10 relaxation, 2 runs (30 atoms): 16 s (108 k-points, 2 steps) and 25 s (36 k-points, 8 steps) on 16 vCPUs (AMD EPYC).", "r²SCAN+rVV10 single point with band energies, 2 runs (30 atoms, 36 k-points): 15 s (bands at 25 k-points) and 19 s (bands at 11 k-points) on 16 vCPUs.", "r²SCAN+rVV10+SOC single point with band energies (30 atoms, 18 k-points, bands at 8 k-points): 25 s on 16 vCPUs (AMD EPYC).", "Together these used 31 vCPU-minutes."]}}